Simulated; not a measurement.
{"formula": "BaPd2P3", "space_group": "P2_1/c", "property": "refractive index and optical absorption", "method": {"name": "r²SCAN by independent particles, moved to HSE06's gap, without excitons, local fields, phonons or spin–orbit coupling", "program": "dft"}, "notes": ["Coordinates of k are in the reciprocal axes of the conventional cell."], "caution": "Some of these results are doubtful; see the notes after them.", "structure": {"cell": {"a": 8.591, "b": 5.792, "c": 11.474, "beta": 107.83}, "sites": [["Ba", "4e", 0.2414, 0.0655, 0.3521], ["Pd", "2a", 0, 0, 0], ["Pd", "2b", 0.5, 0, 0], ["Pd", "4e", 0.3358, 0.5265, 0.1643], ["P", "4e", 0.07, 0.1157, 0.5725], ["P", "4e", 0.2757, 0.6054, 0.5789], ["P", "4e", 0.4501, 0.1636, 0.1724]], "relaxed_in": "r²SCAN", "starting_structure": "a calculated one from the Open Quantum Materials Database"}, "values": {"refractive_index_at_589_nm": null, "onset_of_direct_absorption_at_1_per_μm_eV": null}, "ground_state": {"method": "r²SCAN", "program": "dft", "energy_above_hull_meV_per_atom": 0, "magnetic_order": "none"}, "notes_on_the_results": {"notes": ["The unshifted direct gap is under 0.15 eV. The dipoles grow as one over that gap, and a shift doesn't shrink them, so the absorption near the edge can be far too high. So none of the figures in these notes is given as a value.", "Optical spectrum by independent particles, in the DFT code with r²SCAN, without excitons, local fields, phonons or spin–orbit coupling. Every transition is moved up by 0.22 eV, which makes the least direct gap 0.35 eV, as in HSE06. The band gap in HSE06 is 0.28 eV, and without phonons nothing is absorbed between the two.", "The transition across r²SCAN's least direct gap, at a point near k = (0.01, 0.48, 0.07), is weak: its Kane energy 2|p|²/m is 0.37 eV, as a mean over polarisations. Both ends of the gap are degenerate there, and the Kane energy is for one state at one end, summed over those at the other. If their numbers differ, that one state is at the end with fewer. The first one at that point whose mean Kane energy is 1 eV or more lies 1.40 eV higher.", "Averaged over polarisations, absorption reaches 1 per μm (10⁴ cm⁻¹) at 0.35 eV, which is 0.07 eV above the band gap of 0.28 eV, and 10 per μm at 0.83 eV. At 589 nm (2.10 eV) it is 42 per μm.", "Some polarisation reaches 1 per μm at 0.35 eV, and at 0.53 eV all of them do, a spread of 0.19 eV. The first polarisation lies at 7° from a and the last perpendicular to the ab plane, 83° apart.", "Up to 7 eV, the mean ε₂, smoothed by 0.1 eV, has peaks of 11 at 0.5 eV, 14 at 1.0 eV and 15 at 1.9 eV.", "With the ions held, the mean permittivity is 24.20 in the static limit, for a long-wave index of 4.92 and a birefringence of 1.730. At 589 nm the mean refractive index is 3.28 (2.72 at 26° from a, 3.19 at 44° from c and 3.90 along b), with a birefringence of 1.176. That photon's energy lies above the direct gap, so the index there is the real part of a complex one, and can change fast with the wavelength. The mean index doesn't rise from 656 nm to 486, where it is 3.71 and 2.98, so it has no Abbe number.", "Sunlight (AM1.5G) offers 69.0 mA/cm² above the band gap of 0.28 eV, of which a film 500 nm thick on a mirror, with no reflection at its front, absorbs 67.8 by direct transitions. With only the radiative loss of a perfect absorber with that gap, the film's efficiency would be 4.1%.", "The shift exceeds the gap that it corrects, so the strength of the absorption near the edge is uncertain.", "The remaining notes are on the crystal's structure and ground state.", "In r²SCAN, a gap as narrow as this crystal's is often half the real one, or less."], "on_the_method": {"known_error": "Our tests don't cover a spectrum that fails its checks."}}, "run_times": {"this_property": ["HSE06 single point with band energies, 4 runs (24 atoms, 36 k-points): from 62 s to 95 s (both of those: bands at 15 k-points) on 32 vCPUs (Intel Xeon), summing to 5.0 min.", "r²SCAN single point with independent-particle optics (24 atoms, 72 k-points, 283 bands, k·p interpolation between the k-points): 51 s on 16 vCPUs (AMD EPYC).", "r²SCAN single point with independent-particle optics (24 atoms, 72 k-points, 1 k-point for the optics, 90 empty bands): 62 s on 16 vCPUs (Intel Xeon).", "Together these used 3.2 vCPU-hours."]}}